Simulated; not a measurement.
{"step": "AlH(N(CH3)2)2* → Al(N(CH3)2)2* + H*", "face": "Al₃Ti(110)", "about": "Part of a network of reactions for the thermal atomic layer deposition of Al3Ti on itself. The slab was cut from the crystal at rev-vdW-DF2's lattice (a = 3.833, c = 8.610 Å), and is 8.1 Å thick, with its lowest 57% of atoms held and Al outermost. In rev-vdW-DF2 it had the lowest surface energy of 23 endings of 9 low-index faces that aren't polar, each in its smallest cell, at chemical potentials midway between those of the film's equilibria with its two neighbouring solids. In rev-vdW-DF2's tests of this slab with Cl, CO and an adatom, a finer k-mesh than the energies' moved an energy of adsorption by up to 0.03 eV (1.9%), a wider cell (where the site was the same) by 0.007 eV (0.5%), and more held layers by 0.07 eV (4.5%), where the percentages are of those energies' mean size.", "method": "Plane-wave PAW DFT in our DFT code. rev-vdW-DF2 made the structures and vibrations, from starts that learned potentials proposed, and r²SCAN+rVV10, optB88-vdW and RPBE are single points on those structures. optB88-vdW is close kin to rev-vdW-DF2, so their agreement shows little, and RPBE has no dispersion, so it binds large fragments too weakly. A star marks what is adsorbed. Each fragment is alone in its cell on a clean face, where a film that grows is crowded and rough. Energies are electronic, with no zero-point energy unless they say so. The slab is Al66Ti18, with its lowest 48 atoms held, in a cell of 1.40 nm² by 25 Å, with a dipole correction. Its k-mesh is 2×2 shifted for structures and 3×3 shifted for energies, which are extrapolated from a Gaussian smearing of 0.2 eV. Each energy had a search for lower electronic states. rev-vdW-DF2's also tested for a magnet, and the other methods have spin only where it found one. Wavenumbers are with the slab held still, so by the reduced mass the stretch of a bond to one of its atoms is too low, by up to about half where that atom is much the lighter. Reactants and products are each at their lowest found, and apart, from runs that aren't among those timed here. Free molecules and solids were relaxed in rev-vdW-DF2 too, in cells and meshes of their own, and each method has one cutoff for them and the slab. Atoms count as bonded within 1.22 times the sum of their covalent radii plus 0.1 Å, and hollows of different stacking aren't told apart.", "search": "The learned potential PET-MAD began 18 scans and 40 guesses with the bonds half made, and refined the lowest, which it also tried at 24 other places. Another learned potential climbed from 32 copies of the lowest tops. DFT tried 1 of the lowest paths, and a lower one may exist. Moves between sites and conformers are taken to be faster than the step. One calculator jumped between all these structures, which is the likely cause of any warning on its trajectory's energy.", "known_errors": ["Against 15 barriers of small molecules on Ru, Rh, Ir and NiAl, derived from measurements (three are those of functionals that match molecular beams, one of them RPBE), the mean absolute error was 0.41 eV (46% of the mean size) in rev-vdW-DF2, 0.50 (55%) in r²SCAN+rVV10, 0.35 (39%) in optB88-vdW and 0.16 (18%) in RPBE. On average rev-vdW-DF2 put the 7 from the gas 0.56 eV (77%) too low, the 5 splittings on the surface 0.29 eV (31%) too low and the 3 recombinations 0.28 eV (22%) too high. In rev-vdW-DF2, 29 differences between them of over 0.2 eV (0.87 on average) were 58% off, and 86% had the right sign. So rev-vdW-DF2 missed our pass mark (0.2 eV and 25%, with differences under 50% off and 85% right in sign). RPBE met it. Trends between faces are barely tested. No measured case had a halogen, a precursor or a large ligand, or was on Mo or a silicide.", "In all 26 whole reactions that were checked against tabulated enthalpies (of metal halides, carbonyls and RuO₄), all four methods put the way from the gaseous precursor to the film too far uphill, by a mean 1.6 to 1.9 eV a molecule (47% to 57% of the mean size). Their spread doesn't show this error, and how it's shared among the steps is unknown.", "A random 162 steps were searched again on PET-MAD alone, about three times as hard and from another seed. In rev-vdW-DF2 its top was over 0.1 eV lower (about 14% of a typical barrier) in 24, and that much higher in 11. Only 10 of the lower ones were converged saddles that lead to the products, and those were at most 0.5 eV lower.", "As a test of the program alone, VASP made r²SCAN+rVV10 single points on the same structures for 1099 steps of smaller fragments without spin. Its barriers differed from our DFT code's by a mean 0.004 eV (0.6% of their mean size), and by at most 0.03."], "outcome": "The top is a saddle that was converged on DFT's forces, with a negative curvature along its mode. DFT relaxations from its two sides gave the structures before and after it. Those could stop at 0.05 eV/Å, so either may be a shelf and no true minimum.", "top_above_the_reactants_eV": {"rev-vdW-DF2": 0.46, "r²SCAN+rVV10": 0.51, "optB88-vdW": 0.48, "RPBE": 0.43, "range": "0.08 eV, 17% of their mean size (0.05 eV without RPBE)"}, "top_above_the_free_molecule_eV": {"rev-vdW-DF2": -2.35, "r²SCAN+rVV10": -2.56, "optB88-vdW": -2.31, "RPBE": -1.08, "range": "1.48 eV, 71% of their mean size (0.25 eV without RPBE)", "signs": "agree"}, "reaction_energy_eV": {"rev-vdW-DF2": 0.11, "r²SCAN+rVV10": 0.14, "optB88-vdW": 0.16, "RPBE": 0.13, "range": "0.05 eV, 37% of their mean size (0.05 eV without RPBE)", "signs": "agree"}, "rates": {"about": "By transition-state theory, at kT/h over the highest in free energy of the top and the two sides, with no tunnelling, diffusion or count of equivalent paths. Where two fragments meet, a constant is per site, and is to be multiplied by both coverages. The adsorbate's atoms vibrate harmonically on a rigid slab, with imaginary modes and those under 50 cm⁻¹ raised to that, which understates the entropy of what is loosely bound.", "°C": [200, 300, 400], "forward": {"rev-vdW-DF2_zero_point_change_to_the_top_eV": -0.08, "rev-vdW-DF2_prefactor_over_the_top_at_300_°C_per_s": "1.9e+13", "log10_rate_constant_per_s": {"rev-vdW-DF2": [9.1, 9.9, 10.5], "r²SCAN+rVV10": [8.6, 9.5, 10.1], "optB88-vdW": [8.9, 9.8, 10.4], "RPBE": [9.5, 10.2, 10.7], "range": [0.9, 0.7, 0.6], "range_without_RPBE": [0.5, 0.4, 0.4]}}, "backward": {"rev-vdW-DF2_zero_point_change_to_the_top_eV": -0.05, "rev-vdW-DF2_prefactor_over_the_top_at_300_°C_per_s": "8.4e+12", "log10_rate_constant_per_s": {"rev-vdW-DF2": [9.6, 10.3, 10.7], "r²SCAN+rVV10": [9.4, 10.1, 10.6], "optB88-vdW": [9.9, 10.5, 10.9], "RPBE": [10.1, 10.7, 11.1], "range": [0.7, 0.6, 0.5], "range_without_RPBE": [0.5, 0.4, 0.3]}}, "from_the_gas": {"about": "Of an ideal gas that is trapped at every collision, and then either leaves or takes this step, on 15 sites a nm².", "collisions_per_site_and_s_at_10_Pa": [7500.0, 6800.0, 6300.0], "log10_chance_per_collision": {"rev-vdW-DF2": [0.0, 0.0, 0.0], "r²SCAN+rVV10": [0.0, 0.0, 0.0], "optB88-vdW": [0.0, 0.0, 0.0], "RPBE": [0.0, 0.0, 0.0], "range": [0.0, 0.0, 0.0], "range_without_RPBE": [0.0, 0.0, 0.0]}}}, "in_rev-vdW-DF2": {"apart": {"AlH(N(CH3)2)2*": "Al to 4 Al and 1 Ti; N to 1 Al (×2); H to 1 Al", "Al(N(CH3)2)2*": "Al to 4 Al and 1 Ti; N to 1 Al (×2)", "H*": "H to 2 Al and 1 Ti"}, "along_the_path": {"before": {"eV_against_the_top_on_the_structures_mesh": -0.46, "parting_Al1–H20_Å": 1.79, "bonded": "Al to 4 Al and 1 Ti; N to 1 Al (×2); H to 1 Al"}, "top": {"eV_against_the_top_on_the_structures_mesh": 0.0, "parting_Al1–H20_Å": 2.87, "bonded": "Al to 4 Al and 1 Ti; N to 1 Al (×2); H to 1 Al"}, "after": {"eV_against_the_top_on_the_structures_mesh": -0.08, "parting_Al1–H20_Å": 3.39, "bonded": "Al to 4 Al and 1 Ti; N to 1 Al (×2); H to 2 Al"}}, "at_the_top": {"bonds_to_the_slab_Å": {"Al1–Ti(s)": [2.58], "Al1–Al(s)": [2.75, 2.76, 2.77, 2.91], "N6–Al(s)": [2.12], "N15–Al(s)": [2.12], "H20–Al(s)": [1.7]}, "own_bonds_Å": {"Al1–N6": 1.96, "C2–N6": 1.48, "N6–C7": 1.48, "Al1–N15": 1.95, "C11–N15": 1.48, "N15–C16": 1.48}, "bader_charge_e": -1.47, "bader_charges_e": {"Al1": 1.07, "C2": 0.29, "N6": -1.49, "C7": 0.28, "C11": 0.29, "N15": -1.49, "C16": 0.29}, "work_function_eV": {"clean": 4.3, "with_it": 3.47}, "d_band_centre_of_the_bonded_atoms_when_clean_eV": 1.23, "largest_move_of_a_slab_atom_Å": 0.21, "wavenumbers_cm-1": "495i 87 91 105 109 128 150 181 192 195 235 239 245 253 265 285 333 363 401 419 467 498 537 883 886 1019 1020 1074 1075 1092 1094 1135 1135 1205 1206 1383 1384 1399 1409 1412 1414 1419 1432 1435 1437 1440 1452 1456 2882 2885 2888 2892 2934 2937 2944 2946 2957 2976 2996 3004", "structure_Å": "Al1 0.00 0.00 1.22; C2 0.61 -2.26 3.07; H3 0.36 -1.79 4.04; H4 1.33 -3.07 3.26; H5 -0.31 -2.70 2.65; N6 1.18 -1.26 2.13; C7 2.40 -0.68 2.74; H8 2.16 -0.19 3.70; H9 2.84 0.06 2.06; H10 3.15 -1.47 2.93; C11 -2.32 0.96 2.79; H12 -2.10 0.46 3.75; H13 -2.88 0.26 2.15; H14 -2.95 1.84 2.99; N15 -1.06 1.37 2.12; C16 -0.33 2.30 3.01; H17 -0.94 3.21 3.20; H18 0.61 2.62 2.54; H19 -0.10 1.83 3.98; H20 -2.22 -1.81 1.38; Ti(s) 0.08 0.04 -1.35; Al(s) -1.31 -2.11 -0.02; Al(s) 1.46 2.15 -0.09; Al(s) 1.49 -2.09 0.20; Al(s) -1.34 2.16 0.18"}}, "notes": ["No barrier was sought between the gas and its adsorbed state."], "run_times": ["a search for a fragment's poses with the learned potential PET-MAD (104 atoms): 736 s on 16 vCPUs (AMD EPYC).", "a search for a step's saddles with the learned potential PET-MAD (104 atoms): 949 s on 16 vCPUs (AMD EPYC).", "rev-vdW-DF2 search for a saddle and its ends in our DFT code, with the learned potential PET-MAD choosing the steps (104 atoms): 424 s on 16 vCPUs (Intel Xeon).", "rev-vdW-DF2 relaxation of a slab in our DFT code (84 atoms): 22 s on 16 vCPUs (AMD EPYC).", "rev-vdW-DF2 single point on a slab in our DFT code, with a search for lower electronic states, 3 runs (84 to 104 atoms): 16 to 377 s each on 16 vCPUs (AMD EPYC, Intel Xeon).", "r²SCAN+rVV10 single point on a slab in our DFT code, with a search for lower electronic states, 2 runs (84 to 104 atoms): 87 to 413 s each on 16 vCPUs (AMD EPYC, Intel Xeon).", "optB88-vdW single point on a slab in our DFT code, with a search for lower electronic states, 2 runs (84 to 104 atoms): 23 to 60 s each on 16 vCPUs (AMD EPYC, Intel Xeon).", "RPBE single point on a slab in our DFT code, with a search for lower electronic states, 2 runs (84 to 104 atoms): 21 to 35 s each on 16 vCPUs (AMD EPYC).", "searches for saddles and their ends with a learned potential, and not DFT (104 atoms): 27 s on one shared H100.", "rev-vdW-DF2 force constants of an adsorbate by finite differences in our DFT code, 4 runs (104 atoms): 417 to 1,129 s each on 16 vCPUs (AMD EPYC, Intel Xeon)."]}